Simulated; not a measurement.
{"formula": "CaLaAl3O7", "space_group": "P2_1", "property": "surface energy and band edges", "of": {"face": "(1 0 0)", "termination": "half a plane of La, with Ca at 0.09 Å beneath it as cut"}, "method": {"name": "r²SCAN on a slab, with HSE06 for the band edges that are marked so", "program": "dft", "known_error": "In our tests on ten faces, ionisation energies were on average 0.4 eV off in HSE06 and 0.8 in r²SCAN, and up to 1.1 and 1.7 too low (MgO), and seven faces' affinities 0.3 and 0.4 eV off on average, and up to 0.9 and 1.2; the surface energy is untested."}, "notes": ["The band edges are the crystal's own, and leave out the face's states in the gap.", "The cut leaves half of one plane on each side, and a face that ends in a whole plane can have very different values.", "The slab is bare and stoichiometric. A learned potential (PET-OMat) chose its cut and starting positions, from which r²SCAN relaxed it, with its middle held. A reconstruction may have been missed.", "The remaining notes are on the crystal's structure and ground state.", "The gap in r²SCAN is typically 20 to 30% too narrow, by our tests."], "values": {"surface_energy_J_per_m2": 1.36, "ionisation_energy_eV": 3.52, "electron_affinity_eV": -1.49, "ionisation_energy_hse06_eV": 4.17, "electron_affinity_hse06_eV": -1.83, "filled_surface_states_above_valence_top_eV": 0.28, "tensile_surface_stress_averaged_over_directions_N_per_m": -2.0, "outer_atoms_move_out_from_slab_middle_A": {"La": -0.29}}, "structure": {"cell": {"a": 5.158, "b": 7.807, "c": 7.796, "beta": 90.33}, "sites": [["Ca", "2a", 0.0209, 0, 0.4196], ["La", "2a", 0.0043, 0.6762, 0.0959], ["Al", "2a", 0.4636, 0.194, 0.5991], ["Al", "2a", 0.4579, 0.4813, 0.8853], ["Al", "2a", 0.5007, 0.8364, 0.757], ["O", "2a", 0.2064, 0.9734, 0.1057], ["O", "2a", 0.2004, 0.6922, 0.3877], ["O", "2a", 0.3109, 1.0043, 0.6728], ["O", "2a", 0.298, 0.4148, 0.0762], ["O", "2a", 0.3174, 0.233, 0.4002], ["O", "2a", 0.3061, 0.6799, 0.8534], ["O", "2a", 0.3183, 0.3487, 0.7311]], "relaxed_in": "r²SCAN", "starting_structure": "a calculated one from the Materials Project", "slab": {"atoms": 72, "thickness_A": 15.5, "surface_cell": {"a": 7.8, "b": 7.81, "gamma": 90.0}}}, "ground_state": {"method": "r²SCAN", "program": "dft", "energy_above_hull_meV_per_atom": 10, "magnetic_order": "none"}, "notes_on_the_results": {"notes": ["The slab's lowest empty level lies 2.0 eV below the crystal's conduction band. It isn't counted as a state of the face, since it is bound by under 0.7 eV, if at all, and so probably spreads into the vacuum.", "The cut breaks 13.1 La–O (2.48 to 2.78 Å) and 6.6 Ca–O (2.41 Å) bonds per nm², besides 6.6 Ca–O (3.05 to 3.06 Å) contacts, for the two new faces together.", "Another cut of this face gives 1.44 J/m²."]}, "run_times": {"this_property": ["The learned potential PET-OMat, first guess at the structure, which DFT may not use (24 atoms): 9 s on 4 vCPUs (Intel Xeon).", "The learned potential PET-OMat, screening and relaxations of candidate slabs, 4 runs (at most 128 atoms): from 84 s (1 face) to 10 min (14 faces) on 16 vCPUs, summing to 21 min.", "r²SCAN relaxation in a fixed cell, 2 runs (cell with vacuum): 70 s (48 atoms, 9 k-points, 6 steps) and 2.6 min (72 atoms, 6 k-points, 5 steps) on 4 vCPUs (Intel Xeon 6975P-C).", "r²SCAN relaxation in a fixed cell, 6 runs (cell with vacuum): from 24 s (48 atoms, 12 k-points, 6 steps) to 90 s (120 atoms, 6 k-points, 6 steps) on 16 vCPUs, summing to 4.3 min.", "r²SCAN single point, 9 runs: from 18 s (24 atoms, 54 k-points) to 2.7 min (72 atoms, 9 k-points, cell with vacuum) on 4 vCPUs, summing to 6.6 min.", "r²SCAN single point, 12 runs: from 15 s (48 atoms, 12 k-points, cell with vacuum) to 4.0 min (72 atoms, 77 k-points, cell with vacuum) on 16 vCPUs, summing to 11 min.", "r²SCAN single point with band energies, 4 runs (cell with vacuum): from 50 s (72 atoms, 9 k-points, bands at 16 k-points) to 93 s (120 atoms, 9 k-points, bands at 14 k-points) on 16 vCPUs (AMD EPYC), summing to 4.2 min.", "r²SCAN single point with band energies, 2 runs (24 atoms, bands at 1 k-point): 11 s (16 k-points) and 14 s (24 k-points) on 4 vCPUs (AMD EPYC).", "HSE06 single point, 5 runs: from 17 s (24 atoms, 16 k-points) to 90 s (72 atoms, 4 k-points, cell with vacuum) on 16 vCPUs (AMD EPYC), summing to 4.2 min.", "Together these used 13 vCPU-hours.", "These runs were for 6 cuts of its faces together."]}}